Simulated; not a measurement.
{"formula": "Li3BO3", "space_group": "P2_1/c", "property": "point defect", "of": {"defect": "Co on Li's site", "site": ["Li", "4e", 0.0087, 0.2324, 0.4826]}, "method": {"name": "r²SCAN supercell at one k-point, searched from several starting structures in PBEsol, relaxed in VASP, given its energies by single points in our DFT code, corrected for its size, and set against HSE06's band edges", "program": "VASP 6.6.1 for the supercells' structures, with our DFT code for their energies, our DFT code for the band edges and the permittivity, and pydefect 0.10.1 for the correction", "known_error": "Twenty-nine levels of Ti to Cu, nearly all in tetrahedral semiconductors, were 0.2 eV from measured ones on average, but both in gaps of over 3.5 eV were 0.8 too high; formation energies were 0.5 eV off for Schottky and Frenkel pairs, nearly all in halides, and a like calculation of neutral oxygen vacancies was 0.8 eV off. All those tests but the oxygen vacancies' had VASP's energies for the supercells, and not our DFT code's. The cells weren't relaxed again in our DFT code, which would usually change the energies only slightly. A capture's relaxation and emission peak are more sensitive to that."}, "notes": ["The remaining notes are on the crystal's structure and ground state.", "The gap in r²SCAN is typically 20 to 30% too narrow, by our tests."], "caution": "Some of these results are doubtful; see the notes after them.", "values": {"host_band_gap_eV": 7.27, "stable_charges": [2, 1, 0, -1, -2], "transition_levels": [{"charges": "+2/+1", "above_valence_band_eV": 0.8, "below_conduction_band_eV": 6.47}, {"charges": "+1/0", "above_valence_band_eV": 3.77, "below_conduction_band_eV": 3.5}, {"charges": "0/-1", "above_valence_band_eV": 5.57, "below_conduction_band_eV": 1.7}, {"charges": "-1/-2", "above_valence_band_eV": 6.63, "below_conduction_band_eV": 0.64}], "formation_energy_with_fermi_level_at_valence_band_top_eV": {"+3": -2.2, "+2": -2.64, "+1": -1.84, "0": 1.93, "-1": 7.49, "-2": 14.12, "-3": 21.67}, "formation_energy_with_fermi_level_in_mid_gap_eV": 1.8, "growth_for_these_energies": {"favours_the_defect": "most", "chemical_potentials_from_elements_at_0_K_eV": {"Co": 0.0, "Li": -2.13}, "in_equilibrium_with": ["elemental Co", "solid LiBO₂ from the Materials Project", "solid LiCoO₂ from the Materials Project"]}, "unpaired_electrons": {"+2": null, "+1": 3, "0": 2, "-1": 1, "-2": 0}, "capture_of_a_carrier": {"charge_before": 0, "captures": "hole", "zero_phonon_line_eV": 3.77, "relaxation_energy_eV": 1.53, "mean_phonon_energy_meV": 73, "huang_rhys_factor": null, "classical_barrier_to_nonradiative_capture_eV": null, "emission_peak_if_radiative_eV": 2.23, "emission_width_at_300_K_eV": 0.83}}, "structure": {"cell": {"a": 3.24, "b": 9.143, "c": 8.272, "beta": 101}, "sites": [["Li", "4e", 0.0087, 0.2324, 0.4826], ["Li", "4e", 0.2239, 0.0231, 0.8879], ["Li", "4e", 0.4076, 0.5729, 0.8671], ["B", "4e", 0.302, 0.1861, 0.2458], ["O", "4e", 0.1363, 0.1736, 0.7215], ["O", "4e", 0.2725, 0.0935, 0.1118], ["O", "4e", 0.4728, 0.1375, 0.4015]], "relaxed_in": "r²SCAN", "starting_structure": "a measured one from the Crystallography Open Database"}, "ground_state": {"method": "r²SCAN", "program": "our DFT code", "energy_above_hull_meV_per_atom": 0, "magnetic_order": "none"}, "notes_on_the_results": {"notes": ["Charges from +4 to −4 were calculated, in a supercell of 112 atoms whose images lie 9.5 Å apart. There, at one mean-value k-point, away from Γ, VASP relaxed 50 defect structures with PBEsol, and then, with r²SCAN, the best at each charge that the defect held. A relaxation stops, often at its first step in the second functional, once it is predicted to gain under 4 meV more in the first or 8 meV in the second, and that gain is counted. One that runs out of steps may have up to 50 meV left. The size correction (after Kumagai and Oba) uses a static permittivity of 5.3 to 8.5 by axis. Of three sites it is on the one that is lowest at a charge of +2, by 0.82 and 1.07 eV in PBEsol. Its other charges were started only there, and on another site its levels may differ.", "Aligned by the mean electrostatic potential, HSE06's valence-band top lies 0.88 eV below r²SCAN's, and its conduction-band bottom 0.26 eV above r²SCAN's, whose gap is 6.13 eV with the supercell's settings. Unless it is said below, a deep level stays put while those edges move, so its depth changes by that edge's shift.", "The formation energies and levels are from single points in our DFT code with r²SCAN, at the same k-point, on the structures that VASP relaxed: the perfect cell's and the defect's at charges of +3, +2, +1, 0, −1, −2, −3 and −4. The elements' energies are our DFT code's too, as the chemical potentials are. The structures, the spins, the orbitals that decide which states count and the relaxation that follows a capture are VASP's. So are r²SCAN's own gap and band edges above, and the energy by which the perfect crystal traps a carrier, which therefore compares only roughly with the energies here. Any other structure's energy is VASP's, plus the two codes' difference at the nearest of those charges.", "At a charge of +2, with two unpaired electrons and 80% of the atoms' spin on one Co, it has 5 O at 1.85 to 1.97 Å and 1 B at 2.37 Å, where Li had 4 O at 1.94 to 2.01 Å and 1 B at 2.33 Å. At a charge of +1, with three unpaired electrons and 88% of the atoms' spin on one Co, it has 4 O at 1.93 to 2.09 Å and 1 B at 2.41 Å, where Li had 4 O at 1.94 to 2.01 Å and 1 B at 2.33 Å. At a charge of 0, with two unpaired electrons and 94% of the atoms' spin on one Co, it has 5 O at 1.97 to 2.31 Å and 1 B at 2.23 Å, where Li had 5 O at 1.94 to 2.43 Å and 2 B at 2.33 to 2.37 Å (of which 1 B is now 2.63 Å away), and lies 0.3 Å off the site. At a charge of −1, with one unpaired electron and 87% of the atoms' spin on one Co, it has 2 O at 1.84 to 1.89 Å and 2 B at 2.05 to 2.18 Å, where Li had 4 O at 1.94 to 2.01 Å and 1 B at 2.33 Å (of which 1 B is now 3.08 Å away and 2 O are now 2.47 to 2.98 Å away), and lies 0.8 Å off the site. At a charge of −2, it has 2 O at 1.89 to 1.93 Å and 2 B at 1.97 to 2.04 Å, where Li had 4 O at 1.94 to 2.01 Å and 1 B at 2.33 Å (of which 1 B is now 3.19 Å away and 2 O are now 2.53 to 3.14 Å away), and lies 0.9 Å off the site.", "At a charge of 0 the defect can capture a hole from the valence-band top, which frees 3.77 eV. The atoms then move, by 2.9 amu^½ Å in mass-weighted distance, and give 1.53 eV to phonons, so the emission peaks at 2.23 eV. Of that relaxation, 0.47 eV is the correction for the cell's size, mostly for the ions' polarisation beyond it. The motion and its forces are only those within the cell. By the forces that set off that motion, the phonons' mean energy is 73 meV. That makes the band 0.79 eV wide at half its height in the cold, and 0.83 eV at 300 K. The classical barrier to capture and the Huang–Rhys factor are too sensitive to the small forces that were left on the initial structure to be given. Any error in HSE06's gap passes into these energies. Stiff modes rule the phonons' mean energy, so a Huang–Rhys factor made from it would be a lower bound. This isn't the light of a transition within Co's own d or f shells, which wasn't calculated. The hole is taken from its band's edge, though by this method it first traps itself in this crystal, by 0.97 eV, which would lower the zero-phonon line by as much. In our tests in GaN, this method's emission peaks were 0.15 to 0.9 eV too low.", "Where Co has a partly filled d or f shell, its levels are less sure, since r²SCAN misplaces such a shell. The spin isn't settled, since with four unpaired electrons the charge of +2 lies only about 0.02 eV higher than with two.", "O₂ is taken as no richer than at 1000 K and 1 bar, and all else is at 0 K. With the Fermi level less than 1.84 eV above the valence-band top, or near enough to the conduction-band bottom, its energy may be below zero, and if so it would form until it had pushed the Fermi level back.", "At a charge of +3, where it isn't stable, the last carriers may be the band's own, which only so small a cell holds near the defect. The size correction reaches 2.9 eV, so the energy at a charge of +3 and −3 is less sure. The level (+2/+1) lies inside r²SCAN's own valence band, and would leave the gap if it moved with that edge to HSE06's. By this method, the last hole at a charge of +2 is bound hardly more deeply, if at all, than one that traps itself in the perfect crystal, which gains 0.97 eV with its self-interaction avoided. So it may belong or pass to the host, and that charge may not be stable. By this method, the last electron at a charge of −2 is bound hardly more deeply, if at all, than one that traps itself in the perfect crystal, which gains 1.02 eV with its self-interaction avoided. So it may belong or pass to the host, and that charge may not be stable. Only the nearest neighbours are listed, so longer bonds may be left out. HSE06 often makes so wide a gap too narrow, by a few tenths of an eV or, in the widest, by over 2 eV, so levels may lie further from one edge or both than is given, and one just inside the true gap may be missed. The edges' error also passes into the formation energies of charged states, and of those with a shallow or localised carrier.", "At one or more charges, the potentials at the distant atoms, on which the correction for the supercell's size is aligned, disagree among themselves. So that correction is unusually uncertain there, and the values that it's likeliest to spoil aren't given."]}, "run_times": {"this_property": ["Our DFT code, r²SCAN single point (28 atoms, 48 k-points): 10 s on 4 vCPUs (AMD EPYC).", "Our DFT code, HSE06 single point (28 atoms, 20 k-points): 38 s on 16 vCPUs (AMD EPYC).", "Our DFT code, r²SCAN single point with band energies (28 atoms, 108 k-points, bands at 4 k-points): 7 s on 16 vCPUs (AMD EPYC).", "Our DFT code, r²SCAN DFPT Γ-point phonons, permittivity and Born charges with their ground state (28 atoms, 48 k-points, further k-points of its own for the field's response): 37 s on 16 vCPUs (AMD EPYC).", "pydefect, finite-size charge corrections, 58 runs: 2 to 4 s each on 4 vCPUs, summing to 2.3 min.", "Our DFT code, r²SCAN single point, 9 runs (112 atoms, 1 k-point): from 17 s to 1.7 min (spin-polarised, charged cell) on 4 vCPUs (Intel Xeon), summing to 8.3 min.", "Its runs, timed or not, include those on the perfect crystal, and any on an element, but not those behind its hull of competing phases."]}}